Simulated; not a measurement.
{"formula": "KNa2VF6", "space_group": "P2_1/c", "property": "magnetic ordering temperature, exchange couplings and magnons", "method": {"name": "r²SCAN+U (U = 1 eV on V) fit to collinear orders' energies, with a classical Monte Carlo", "program": "The DFT code and UppASD 6.0.2", "known_error": "On oxides and fluorides with a U it was mostly too low, and came within a quarter of the measured ordering temperature for 7 of 9 in our first test but only 1 of 11 in a second, where it gave 0.1 to 2 times the measured one, and it was far too high for a ferromagnetic iodide."}, "notes": ["These values belong to the calculated collinear order, which may well not be the real one, and another order would have others.", "The couplings are from the energies of collinear orders, with the relaxed crystal held. 17 runs were made, in cells of up to 40 atoms. The k-meshes have 16 to 36 points.", "The remaining notes are on the crystal's structure and ground state.", "In our tests on five chlorides and bromides, the gap in r²SCAN with a U was up to 1.5 eV too narrow. We have tested no fluoride, whose gap may be several eV too narrow.", "r²SCAN+U can choose the wrong magnetic order, or give one to a crystal that really has none."], "caution": "The crystal's structure or ground state is in some doubt; see the notes after the results.", "structure": {"cell": {"a": 5.654, "b": 6.085, "c": 9.945, "beta": 123.82}, "sites": [["K", "2a", 0, 0, 0], ["Na", "4e", 0.2162, 0.0271, 0.7158], ["V", "2d", 0.5, 0, 0.5], ["F", "4e", 0.1798, 0.1448, 0.4795], ["F", "4e", 0.2374, 0.7585, 0.3737], ["F", "4e", 0.43, 0.1393, 0.3028]], "relaxed_in": "r²SCAN+U (U = 1 eV on V)", "starting_structure": "a calculated one from the Alexandria database"}, "values": {"curie_temperature_K": null}, "ground_state": {"method": "r²SCAN+U", "program": "dft", "energy_above_hull_meV_per_atom": 44, "magnetic_order": "ferromagnetic", "kind_of_order_is_decided_in_this_method": false}, "notes_on_the_results": {"notes": ["They are fitted to E = −Σ J e·e over pairs of unit vectors, so a positive J favours parallel spins. There are 6 couplings, out to 8.3 Å, which take in those of longer bonds. The fit has no separate term for one bond within that reach, at 8.31 Å, so its coupling is either missing or taken in by others. The fit misses the energies by 0.00 meV per spin, where those energies span 0.05 meV per spin. The spins are V 2.0 μB, by the orders' net moments.", "No coupling reaches 0.01 meV, so its spins are as good as free, and there are no values.", "The remaining notes are on the crystal's structure and ground state.", "The magnetic order is undecided, since the lowest states are too close to rank with confidence.", "The gap depends on the order: in r²SCAN+U and on the same k-points, another state, with opposed spins and no net moment, has a gap that is 0.06 eV wider."]}, "run_times": {"this_property": ["r²SCAN+U single point, 16 runs (spin-polarised): from 8 s (20 atoms, 36 k-points) to 36 s (40 atoms, 16 k-points) on 16 vCPUs (Intel Xeon), summing to 5.4 min.", "r²SCAN+U single point (20 atoms, 36 k-points, spin-polarised): 28 s on 4 vCPUs (Intel Xeon).", "Together these used 89 vCPU-minutes."]}}